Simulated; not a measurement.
{"formula": "Cu3NbSe4", "space_group": "P-43m", "property": "relaxed structure and ground state", "method": {"name": "r²SCAN", "program": "ABINIT 10.8.3", "in_general": "The crystal is relaxed with density functional theory in ABINIT, a plane-wave PAW code, using r²SCAN, a meta-GGA functional, with spin. DFT starts from a learned potential's guess (PET-MAD or PET-OMat) where that lies near the starting structure, and from the starting structure too where the guess goes far. A few collinear magnetic orders are tried wherever a moment survives, and the relaxation keeps the starting symmetry unless such an order lowers it. All this is at 0 K, for perfectly ordered crystals, without zero-point energy, spin–orbit coupling, a Hubbard U or long-range dispersion forces. ABINIT's PAW files are the JTH set, which was made with PBE."}, "values": {"volume_Å3_per_atom": 22.72, "density_g_per_cm3": 5.48, "formation_energy_eV_per_atom": -0.609, "band_gap_eV": 1.54, "least_direct_gap_eV": 1.98, "magnetic_order": "none"}, "structure": {"cell": {"a": 5.664}, "sites": [["Cu", "3c", 0, 0.5, 0.5], ["Nb", "1b", 0.5, 0.5, 0.5], ["Se", "4e", 0.2506, 0.2506, 0.2506]], "relaxed_in": "r²SCAN", "starting_structure": "a calculated one from the Materials Project", "before_relaxation": {"space_group": "P-43m", "cell": {"a": 5.665}, "sites": [["Cu", "3c", 0, 0.5, 0.5], ["Nb", "1b", 0.5, 0.5, 0.5], ["Se", "4e", 0.2499, 0.2499, 0.2499]]}}, "notes_on_the_results": {"notes": ["Relaxed Cu₃NbSe₄: space group P-43m, 8 atoms in the primitive cell, 22.72 Å³ per atom, 5.48 g/cm³", "Neighbours: Cu has 4 Se at 2.45 Å and 2 Nb at 2.83 Å [CuSe₄ tetrahedron]. Nb has 4 Se at 2.45 Å and 6 Cu at 2.83 Å [NbSe₄ tetrahedron]. Se has 1 Nb at 2.45 Å and 3 Cu at 2.45 Å.", "Formation energy: −0.609 eV per atom, from fcc Cu (space group Fm-3m), bcc Nb (space group Im-3m) and trigonal Se (space group P3_121).", "Magnetism: no moments survive from a start with parallel spins.", "Band gap (r²SCAN): 1.54 eV, indirect, from R to X. The least direct gap is 1.98 eV, at X."]}, "run_times": {"this_calculation": ["ABINIT, r²SCAN single point, 2 runs (8 atoms): 79 s (108 k-points) and 1.8 min (32 k-points, spin-polarised, light settings) on 16 vCPUs (Intel Xeon).", "The learned potential PET-OMat, finite-difference Hessian to precondition DFT's relaxation (8 atoms): 10 s on 4 vCPUs (AMD EPYC).", "ABINIT, r²SCAN relaxation (8 atoms, 32 k-points, 3 steps): 2.3 min on 16 vCPUs (Intel Xeon).", "ABINIT, r²SCAN single point with band energies (8 atoms, 54 k-points, bands at 42 k-points): 1.9 min on 16 vCPUs (Intel Xeon).", "Together these used 1.9 vCPU-hours."]}}